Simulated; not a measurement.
{"formula": "Mo2BC", "space_group": "Cmcm", "property": "electron–phonon coupling and superconductivity", "method": {"name": "Harmonic phonons and their coupling to the electrons by linear response in r²SCAN, without spin–orbit coupling, and then the isotropic Eliashberg equations, with an assumed μ* of 0.13, the conventional value (arXiv:cond-mat/9604124), which we take at the phonons' root mean square energy", "program": "dft", "known_error": "In our tests on 39 superconductors it gave 0.3 to 5.5 times the measured transition temperature, and typically 1.3 times, on 20 its λ was typically 1.5 times the value inferred from experiment, and a few metals that hardly superconduct, or don't, got transitions of up to 12 K."}, "notes": ["The mesh of phonons stands for a supercell 12 Å wide. The electrons' smearing of 0.4 eV, with which the phonons were calculated, can hide a weak charge-density wave. For the sums over the Fermi surface, the phonons and their coupling were interpolated onto a much denser mesh.", "Our own script gets the gap at 0 K, which is Δ and not 2Δ, from the isotropic transition by Mitrović's fit, the coherence length from that gap, and the penetration depth from λ and the plasma energy, as means over directions for a crystal without defects."], "structure": {"cell": {"a": 3.098, "b": 17.408, "c": 3.065}, "sites": [["Mo", "4c", 0, 0.0718, 0.25], ["Mo", "4c", 0, 0.3153, 0.25], ["B", "4c", 0, 0.4716, 0.25], ["C", "4c", 0, 0.1914, 0.25]], "relaxed_in": "r²SCAN", "starting_structure": "a calculated one from the Materials Project"}, "values": {"electron_phonon_coupling_lambda": 0.98, "lambda_by_the_element_that_moves": {"Mo": 0.85, "B": 0.04, "C": 0.09}, "three_lowest_branches_share_of_lambda_percent": 60, "most_strongly_coupled_share_of_the_zone_that_gives_half_of_lambda_percent": 22, "superconducting_temperature_K": 9.1, "superconducting_temperature_at_other_mu_star_K": {"0.10": 11, "0.16": 7.3}, "superconducting_temperature_anisotropic_K": 14, "superconducting_temperature_by_mcmillans_formula_K": 9.9, "superconducting_temperature_by_allen_and_dynes_formula_K": 10, "superconducting_gap_meV": 1.5, "gap_spread_percent": 160, "london_penetration_depth_nm": 57, "coherence_length_nm": 36, "sommerfeld_coefficient_with_phonon_enhancement_mJ_per_K2_per_mol_of_formula_units": 6.7, "states_of_both_spins_at_fermi_level_per_eV_per_atom": 0.36, "plasma_energy_eV": 4.9, "root_mean_square_fermi_speed_1e6_m_per_s": 0.51, "coupling_weighted_logarithmic_mean_phonon_energy_meV": 15, "coupling_weighted_root_mean_square_phonon_energy_meV": 28, "lambda_times_mean_square_phonon_energy_meV2": 770, "phonon_energy_below_which_half_of_lambda_lies_meV": 14, "highest_phonon_energy_meV": 97}, "measured": ["The measured superconducting critical temperature is about 7.2 K, by magnetisation, on a polycrystal (Escamilla et al., Journal of Materials Science, 2016).", "Measured: Sommerfeld coefficient 2.12 mJ/(K²·mol of atoms) (complex orthorhombic, nominal composition).", "Measured: superconducting temperature 5.4 K.", "Measured: superconducting temperature 7.2 K."], "ground_state": {"method": "r²SCAN", "program": "dft", "energy_above_hull_meV_per_atom": 63, "magnetic_order": "none"}, "notes_on_the_results": {"notes": ["The anisotropic transition temperature is from equations that let the gap vary over the Fermi surface, and follow the density of states away from the Fermi level. At a quarter of that temperature, the middle 90% of the states at the Fermi level have gaps of 0.55 to 3.10 meV, a spread of 160% of their mean.", "With an eighth of the points on the mesh for the Fermi surface, λ comes out 2% lower, and the transition within 0.1 K. The full mesh's density of states is within 3% of the converged one. The phonons' own mesh wasn't refined. At q = (0, 1, 0), q = (0, 1, 0.5), q = (0.5, 0.5, 0) and q = (0.5, 0.5, 0.5) in the reciprocal axes of the cell that is given, where a distortion would double the primitive cell, the phonons are merely interpolated, so an instability there could be missed. Correcting the interpolated phonons on a finer mesh of k-points moves λ by an estimated 18%, so it is rougher than usual."]}, "run_times": {"this_property": ["r²SCAN single point, 2 runs (8 atoms): 5 s (120 k-points) and 15 s (1,056 k-points) on 4 vCPUs (AMD EPYC).", "r²SCAN relaxation (8 atoms, 480 k-points, 4 steps): 9 s on 16 vCPUs (AMD EPYC).", "r²SCAN DFPT electron–phonon coupling with its ground state, Boltzmann resistivity and Eliashberg equations (8 atoms, 540 k-points, 20-point q-mesh, 10,240-point fine k- and q-mesh): 23 min on 60 vCPUs (Intel Xeon).", "Together these used 23 vCPU-hours."]}}